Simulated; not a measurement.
{"formula": "Bi2WO6", "space_group": "Cmc2_1", "property": "Seebeck coefficient against doping and temperature", "of": {"carriers": "electrons"}, "method": {"name": "Boltzmann equation at a constant relaxation time, on HSE06's bands with spin–orbit coupling, as our own script fitted them to its levels and r²SCAN's", "program": "The DFT code and BoltzTraP2 26.3.1", "known_error": "In our only tests with gaps over 1 eV in r²SCAN, on three oxides and TiCoSb, whose gaps reach 2.2 eV, it fell short of all 14 measured coefficients, typically by a third."}, "notes": ["BoltzTraP2 interpolated the bands from 435 k-points that symmetry leaves distinct, and misses further points near the edges by about 4 meV.", "Each mass is that of one parabolic band with as many electrons and the same conductivity or Seebeck coefficient.", "While one sign of carrier conducts, the coefficient depends on how the relaxation time changes with energy, and not on its length. The second set of values has scattering in proportion to the density of states, which in doped crystals missed measurements by more, nearly always falling short, and sometimes had the wrong sign.", "The highest power factor is sought among the dopings of 10¹⁷ to 10²¹ per cm³ that give the coefficient the carriers' own sign, and leave the Fermi level within 0.5 eV of the gap.", "Doping only moves the Fermi level in the static crystal's bands, which is crude at 10²¹ per cm³. Phonon drag and polarons are left out, and whether the crystal can be so doped or so heated isn't calculated.", "The remaining notes are on the crystal's structure and ground state.", "With spin–orbit coupling a gap in r²SCAN is usually too narrow, so it needn't be nearer the real one than the gap without."], "caution": "Some of these results are doubtful; see the notes after them.", "structure": {"cell": {"a": 16.478, "b": 5.446, "c": 5.477}, "sites": [["Bi", "8b", 0.1728, 0.2444, 0], ["W", "4a", 0, 0.2563, 0.4631], ["O", "4a", 0, 0.0557, 0.7209], ["O", "4a", 0, 0.454, 0.1211], ["O", "8b", 0.111, 0.2389, 0.3927], ["O", "8b", 0.2499, 0.4963, 0.2085]], "relaxed_in": "r²SCAN", "starting_structure": "a calculated one from the Open Quantum Materials Database"}, "values": {"net_doping_per_cm3": [1e+18, 1e+19, 1e+20, 1e+21], "seebeck_coefficient_microvolt_per_K": {"300 K": [-532, -334, -140, -30], "600 K": [-598, -400, -205, -58], "900 K": [-643, -445, -249, -86]}, "seebeck_coefficient_with_scattering_by_density_of_states_microvolt_per_K": {"300 K": [-511, -314, -125, -25], "600 K": [-575, -377, -181, -40], "900 K": [-614, -416, -220, -54]}, "seebeck_coefficient_by_axis_microvolt_per_K": {"a": {"300 K": [-482, -287, -130, 30], "600 K": [-576, -379, -189, -118], "900 K": [-655, -459, -272, -276]}, "b": {"300 K": [-528, -330, -133, -29], "600 K": [-588, -390, -193, -56], "900 K": [-631, -433, -238, -80]}, "c": {"300 K": [-536, -338, -145, -30], "600 K": [-605, -407, -212, -60], "900 K": [-649, -451, -255, -88]}}, "conductivity_over_relaxation_time_1e18_per_ohm_m_s": {"300 K": [0.034, 0.34, 3.3, 23], "600 K": [0.03, 0.3, 2.9, 22], "900 K": [0.028, 0.28, 2.7, 22]}, "conductivity_over_relaxation_time_by_axis_1e18_per_ohm_m_s": {"a": {"300 K": [0.0003, 0.0029, 0.02, 0.051], "600 K": [0.00021, 0.0021, 0.019, 0.079], "900 K": [0.00018, 0.0018, 0.017, 0.16]}, "b": {"300 K": [0.043, 0.42, 4.0, 22], "600 K": [0.036, 0.35, 3.3, 22], "900 K": [0.031, 0.31, 2.9, 22]}, "c": {"300 K": [0.06, 0.6, 5.8, 46], "600 K": [0.056, 0.56, 5.4, 45], "900 K": [0.052, 0.52, 5.1, 44]}}, "fermi_level_above_the_conduction_band_bottom_eV": {"300 K": [-0.1, -0.04, 0.04, 0.28], "600 K": [-0.25, -0.13, 0.0, 0.27], "900 K": [-0.42, -0.24, -0.05, 0.26]}, "conductivity_mass_in_electron_masses": {"300 K": [0.82, 0.83, 0.86, 1.2], "600 K": [0.92, 0.93, 0.96, 1.3], "900 K": [1.0, 1.0, 1.0, 1.3]}, "seebeck_mass_in_electron_masses": {"300 K": [1.4, 1.3, 1.2, 0.99], "600 K": [1.1, 1.1, 1.1, 0.99], "900 K": [1.1, 1.1, 1.0, 1.0]}, "highest_power_factor_over_relaxation_time_1e10_W_per_m_K2_s": {"300 K": 6.7, "600 K": 13, "900 K": 20}, "doping_at_that_power_factor_per_cm3": {"300 K": 7e+19, "600 K": 2e+20, "900 K": 3e+20}, "seebeck_coefficient_at_that_power_factor_microvolt_per_K": {"300 K": -171, "600 K": -168, "900 K": -161}, "gap_of_these_bands_eV": 3.46}, "ground_state": {"method": "r²SCAN", "program": "dft", "energy_above_hull_meV_per_atom": 6, "magnetic_order": "none"}, "notes_on_the_results": {"notes": ["The bands are r²SCAN's, corrected by a fit to HSE06's own levels at 50 k-points. Near the edges the fit misses a point that is left out of it by about 16 meV, on average.", "The bands have a gap of 3.46 eV, against a gap of 2.64 eV in r²SCAN with spin–orbit coupling.", "Within 0.3 eV of their bottom, the conduction bands have minima at a point near k = (0, 0.17, 0) (2 valleys, in one spin–orbit branch). Here k is in the reciprocal axes of the conventional cell. Near the valence band's top the fit misses one of HSE06's own levels by 47 meV. Valleys with a barrier of under 15 meV between them count as one. Where the coupling parts the spins, a valley that is named for a point may lie beside it.", "The values without an axis are for grains of all orientations side by side. It can conduct under 5% as well along a as it does at best, so the coefficient there is of little use.", "The remaining notes are on the crystal's structure and ground state.", "The crystal's relaxation began in space group P2_1 with 18 atoms in the primitive cell, and ended within 0.03 Å of the higher symmetry of space group Cmc2_1.", "The crystal lies 6 meV per atom above another structure of this formula, a measured one (COD 2108252) in space group Pca2_1.", "Without spin–orbit coupling, a wide gap in r²SCAN of an oxide of Bi is typically within about 10% of the measured edge of absorption."]}, "run_times": {"this_property": ["r²SCAN+SOC single point with band energies, 8 runs (18 atoms, 36 k-points): from 18 s (bands at 8 k-points) to 61 s (bands at 90 k-points) on 16 vCPUs (AMD EPYC), summing to 5.0 min.", "Gaussian-process model of a hybrid's correction to the bands, 4 runs: 4 to 5 s each on 4 vCPUs, summing to 17 s.", "HSE06+SOC single point with band energies, 4 runs (18 atoms, 18 k-points, light settings): from 2.1 min to 3.0 min (both of those: bands at 9 k-points) on 16 vCPUs (AMD EPYC), summing to 10 min.", "BoltzTraP2, band interpolation and Boltzmann transport (18 atoms, 28 bands, 435 irreducible k-points): 13 s on 4 vCPUs (AMD EPYC).", "BoltzTraP2, band interpolation and search for valleys (18 atoms, 28 bands, 435 irreducible k-points): 6 s on 4 vCPUs (AMD EPYC).", "Together these used 4.0 vCPU-hours."]}}